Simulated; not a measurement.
{"formula": "SnNbCl6", "space_group": "C2/m", "property": "band gap", "method": {"name": "HSE06, without phonons or spin–orbit coupling", "program": "dft", "known_error": "In our one test on a magnet of a 4d or 5d metal HSE06's gap was about 2 eV wider than the measured one, and in 44 magnetic insulators of 3d metals it missed by 0.7 eV on average."}, "notes": ["The least direct gap is taken within one spin.", "HSE06's band edges were sought on its k-mesh, at points where the ground state's bands lie at or near their edges, and where its own levels pointed to a narrower gap. So a place that symmetry doesn't fix is usually taken from those bands, and is only rough.", "Spin–orbit coupling, which is left out, may change this gap.", "An atomic sphere holds only a third to three quarters of a 4d or 5d ion's spin.", "Coordinates of k are in the reciprocal axes of the conventional cell.", "The remaining notes are on the crystal's structure and ground state.", "r²SCAN+rVV10 can choose the wrong magnetic order, or give one to a crystal that really has none."], "caution": "The crystal's structure or ground state is in some doubt; see the notes after the results.", "values": {"band_gap_eV": 1.05, "gap_type": "indirect", "valence_top_at": "near k = (0.42, 0.42, −0.39)", "conduction_bottom_at": "zone-boundary point k = (0.5, 0.5, 0)", "least_direct_gap_eV": 1.26, "least_direct_gap_at": "zone-boundary point k = (0.5, 0.5, −0.5)", "band_gap_with_spin_orbit_eV": null, "sizes_of_the_largest_moments_within_atomic_spheres_μB": {"Nb": 0.64}}, "structure": {"cell": {"a": 6.587, "b": 10.553, "c": 6.453, "beta": 105.63}, "sites": [["Sn", "2a", 0, 0, 0], ["Nb", "2d", 0, 0.5, 0.5], ["Cl", "4i", 0.2461, 0, 0.7087], ["Cl", "8j", 0.2027, 0.3386, 0.7354]], "relaxed_in": "r²SCAN+rVV10", "starting_structure": "a calculated one from the Alexandria database"}, "ground_state": {"method": "r²SCAN+rVV10", "program": "dft", "energy_above_hull_meV_per_atom": 78, "band_gap_eV": 0.07, "band_gap_with_spin_orbit_eV": 0.06, "magnetic_order": "ferromagnetic", "kind_of_order_is_decided_in_this_method": false}, "notes_on_the_results": {"notes": ["Both edges belong to the majority spin.", "HSE06 with spin–orbit coupling isn't set up here for magnets. The change that the coupling makes in r²SCAN+rVV10 would leave a gap of 1.05 eV, but what it does to this partly filled shell there needn't hold in HSE06.", "The remaining notes are on the crystal's structure and ground state.", "The magnetic order is undecided, since an order that lay near or below parallel spins in rougher runs has no final run on this structure.", "A distortion to a lower symmetry strains the crystal by up to 0.9% and shifts atoms by up to 0.01 Å, which is averaged out in the structure that is given."]}, "run_times": {"this_property": ["HSE06 single point with band energies, 2 runs (8 atoms, 48 k-points, spin-polarised): 79 s (bands at 7 k-points) and 99 s (bands at 6 k-points) on 16 vCPUs (Intel Xeon)."]}}